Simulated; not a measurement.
{"formula": "K2U2O7", "space_group": "P2_1/c", "property": "effective masses", "method": {"name": "r²SCAN without spin–orbit coupling or phonons, as the bare bands' conductivity masses, averaged over each edge's carriers at 300 K", "program": "The DFT code and BoltzTraP2 26.3.1"}, "notes": ["A carrier's mass is the harmonic mean over directions.", "The distance to the next band is the least at one k-point, among the states within 0.1 eV of the edge.", "Values are capped at 50 mₑ. A heavier mass is only rough, and the interpolation's noise can make it far too light.", "In reality an actinide's 5f bands are much changed by spin–orbit coupling and by correlation, which are left out, so the figures for any edge that is made of them are only a rough guide.", "The remaining notes are on the crystal's structure and ground state.", "Where empty 5f levels set the gap, that in r²SCAN can be far narrower than a hybrid functional's, and we haven't tested it against measurement.", "With spin–orbit coupling a gap in r²SCAN is usually too narrow, so it needn't be nearer the real one than the gap without."], "caution": "Some of these results are doubtful; see the notes after them.", "values": {"electron_mass_mₑ": 5.6, "electron_masses_by_direction_mₑ": {"along b": 3.5, "along c": 4.1, "normal to the bc plane": "over 50"}, "electron_density_of_states_mass_mₑ": 10, "effective_density_of_conduction_states_at_300_K_per_cm3": 8.2e+20, "conduction_bottom_at": "Γ", "distance_to_the_next_conduction_band_eV": 0.0, "hole_mass_mₑ": 3.3, "hole_masses_by_direction_mₑ": {"normal to the bc plane": 2.3, "along c": 3.7, "along b": 4.5}, "hole_density_of_states_mass_mₑ": 3.4, "effective_density_of_valence_states_at_300_K_per_cm3": 1.5e+20, "valence_top_at": "Γ", "distance_to_the_next_valence_band_eV": 0.09}, "structure": {"cell": {"a": 7.02, "b": 8.006, "c": 6.972, "beta": 109.76}, "sites": [["K", "4e", 0.4941, 0.1191, 0.2287], ["U", "4e", 0.0064, 0.6228, 0.7776], ["O", "2a", 0, 0, 0], ["O", "4e", 0.0173, 0.6383, 0.1098], ["O", "4e", 0.2748, 0.1376, 0.8155], ["O", "4e", 0.2876, 0.6202, 0.8713]], "relaxed_in": "r²SCAN", "starting_structure": "a measured one from the Crystallography Open Database"}, "ground_state": {"method": "r²SCAN", "program": "dft", "energy_above_hull_meV_per_atom": 0, "magnetic_order": "none"}, "notes_on_the_results": {"notes": ["Electrons, whose edge lies at Γ: 3.52 mₑ along b, 4.10 along c and over 340 normal to the bc plane, with a harmonic mean of 5.65. Their density-of-states mass, with all bands and valleys, is 10.2 mₑ. At the edge's own wavevector, the next band lies 0.02 eV higher. Among the states within 0.1 eV of the edge, that vertical distance falls to zero.", "The remaining notes are on the crystal's structure and ground state.", "Its volume ends 5% larger than in the measured structure from which it began, which is beyond the usual error.", "The crystal's relaxation began in space group P2_1 with 22 atoms in the primitive cell, and ended within 0.03 Å of the higher symmetry of space group P2_1/c."], "on_the_method": {"known_error": "We have no test on bands as narrow as its electrons' and holes', whose masses depend strongly on the functional, and whose real carriers often hop as small polarons."}}, "run_times": {"this_property": ["r²SCAN single point with band energies, 6 runs (22 atoms, 36 k-points): from 22 s (bands at 14 k-points) to 86 s (bands at 320 k-points) on 16 vCPUs (AMD EPYC), summing to 6.0 min.", "r²SCAN single point with band energies (22 atoms, 36 k-points, bands at 1 k-point): 79 s on 4 vCPUs (AMD EPYC).", "BoltzTraP2, band interpolation and Boltzmann transport (22 atoms, 12 bands, 574 irreducible k-points): 27 s on 4 vCPUs (AMD EPYC).", "Together these used 1.7 vCPU-hours."]}}